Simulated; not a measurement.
{"series": "AlH3Cl* + NiCl* → AlH2Cl* + NiHCl*, on the clean faces of conductors", "what_changes": "the face", "about": "These values are gathered from the members' own records, and the series may have further members that aren't given here. A pair of members is compared in the methods that have both. The methods disagree on it if two put it in opposite orders, each by more than any stated margin, and it's otherwise too close to tell if one is within that margin. Signs are counted likewise. A percentage is null where the mean size is within the margin. Agreement between methods doesn't show that they're right.", "quantities": [{"quantity": "the reaction's energy, in eV", "methods_and_checks": ["Plane-wave PAW DFT. rev-vdW-DF2 made the structures and vibrations, from starts that learned potentials proposed, and r²SCAN+rVV10, optB88-vdW and RPBE are single points on those structures. optB88-vdW is close kin to rev-vdW-DF2, so their agreement shows little, and RPBE has no dispersion, so it binds large fragments too weakly. A star marks what is adsorbed. Each fragment is alone in its cell on a clean face, where a film that grows is crowded and rough. Energies are electronic, with no zero-point energy unless they say so. Against 9 binding energies of H, O and small molecules on Ru, Rh and Ir, derived from measurements, the mean absolute error was 0.33 eV (29% of the mean size) in rev-vdW-DF2, 0.49 (43%) in r²SCAN+rVV10, 0.33 (29%) in optB88-vdW and 0.29 (25%) in RPBE. In rev-vdW-DF2, all of them were too strong. RPBE's error is mostly that of NH₃ and two alkanes, which it binds too weakly or not at all. In rev-vdW-DF2, 7 differences between them of over 0.2 eV (0.61 on average) were 25% off, and 100% had the right sign. So rev-vdW-DF2 missed our pass mark (0.2 eV and 25%, with differences under 50% off and 85% right in sign). Trends between faces are barely tested. No measured case had a halogen, a precursor or a large ligand, or was on Mo or a compound. In all 26 whole reactions that were checked against tabulated enthalpies (of metal halides, carbonyls and RuO₄), all four methods put the way from the gaseous precursor to the film too far uphill, by a mean 1.6 to 1.9 eV a molecule (47% to 57% of the mean size). Their spread doesn't show this error, and how it's shared among the steps is unknown."], "members": [{"member": "NiAl(100)", "rev-vdW-DF2": -0.18, "r²SCAN+rVV10": -0.25, "optB88-vdW": -0.14, "RPBE": -0.17}, {"member": "NiAl(110)", "rev-vdW-DF2": -0.23, "r²SCAN+rVV10": -0.26, "optB88-vdW": -0.22, "RPBE": -0.23}, {"member": "Ni₂Al₃(10-11)", "rev-vdW-DF2": -0.05, "r²SCAN+rVV10": 0.07, "optB88-vdW": -0.1, "RPBE": 0.08}], "agreement": {"margin": 0.05, "all methods but RPBE": {"on_each_member's_sign": {"agree": 2, "disagree": 1}, "on_each_pair's_order": {"agree": 1, "disagree": 0, "too_close_to_tell": 2}}, "all methods": {"on_each_member's_sign": {"agree": 2, "disagree": 1}, "on_each_pair's_order": {"agree": 1, "disagree": 0, "too_close_to_tell": 2}}, "r²SCAN+rVV10 against rev-vdW-DF2": {"on_each_member's_sign": {"agree": 2, "disagree": 0, "too_close_to_tell": 1}, "on_each_pair's_order": {"agree": 2, "disagree": 0, "too_close_to_tell": 1}, "mean_difference": 0.00667, "mean_absolute_difference_as_percent_of_the_mean_size": 47.8, "mean_absolute_difference_in_changes_between_members_as_percent_of_their_mean_size": 105.6}, "optB88-vdW against rev-vdW-DF2": {"on_each_member's_sign": {"agree": 2, "disagree": 0, "too_close_to_tell": 1}, "on_each_pair's_order": {"agree": 1, "disagree": 0, "too_close_to_tell": 2}, "mean_difference": 0.0, "mean_absolute_difference_as_percent_of_the_mean_size": 21.7, "mean_absolute_difference_in_changes_between_members_as_percent_of_their_mean_size": 50.0}, "RPBE against rev-vdW-DF2": {"on_each_member's_sign": {"agree": 2, "disagree": 0, "too_close_to_tell": 1}, "on_each_pair's_order": {"agree": 2, "disagree": 0, "too_close_to_tell": 1}, "mean_difference": 0.0467, "mean_absolute_difference_as_percent_of_the_mean_size": 30.4, "mean_absolute_difference_in_changes_between_members_as_percent_of_their_mean_size": 72.2}}}, {"quantity": "the barrier, as the rise from the reactants to the highest of them, the top and the products, in eV", "methods_and_checks": ["Plane-wave PAW DFT. rev-vdW-DF2 made the structures and vibrations, from starts that learned potentials proposed, and r²SCAN+rVV10, optB88-vdW and RPBE are single points on those structures. optB88-vdW is close kin to rev-vdW-DF2, so their agreement shows little, and RPBE has no dispersion, so it binds large fragments too weakly. A star marks what is adsorbed. Each fragment is alone in its cell on a clean face, where a film that grows is crowded and rough. Energies are electronic, with no zero-point energy unless they say so. Against 15 barriers of small molecules on Ru, Rh, Ir and NiAl, derived from measurements (three are those of functionals that match molecular beams, one of them RPBE), the mean absolute error was 0.41 eV (46% of the mean size) in rev-vdW-DF2, 0.50 (55%) in r²SCAN+rVV10, 0.35 (39%) in optB88-vdW and 0.16 (18%) in RPBE. On average rev-vdW-DF2 put the 7 from the gas 0.56 eV (77%) too low, the 5 splittings on the surface 0.29 eV (31%) too low and the 3 recombinations 0.28 eV (22%) too high. In rev-vdW-DF2, 29 differences between them of over 0.2 eV (0.87 on average) were 58% off, and 86% had the right sign. So rev-vdW-DF2 missed our pass mark (0.2 eV and 25%, with differences under 50% off and 85% right in sign). RPBE met it. Trends between faces are barely tested. No measured case had a halogen, a precursor or a large ligand, or was on Mo or a silicide. In all 26 whole reactions that were checked against tabulated enthalpies (of metal halides, carbonyls and RuO₄), all four methods put the way from the gaseous precursor to the film too far uphill, by a mean 1.6 to 1.9 eV a molecule (47% to 57% of the mean size). Their spread doesn't show this error, and how it's shared among the steps is unknown."], "members": [{"member": "NiAl(100)", "rev-vdW-DF2": 0.47, "r²SCAN+rVV10": 0.5, "optB88-vdW": 0.49, "RPBE": 0.68}, {"member": "NiAl(110)", "rev-vdW-DF2": 0.36, "r²SCAN+rVV10": 0.35, "optB88-vdW": 0.38, "RPBE": 0.4}, {"member": "Ni₂Al₃(10-11)", "rev-vdW-DF2": 0.57, "r²SCAN+rVV10": 0.63, "optB88-vdW": 0.6, "RPBE": 0.55}], "agreement": {"margin": 0.05, "all methods but RPBE": {"on_each_member's_sign": {"agree": 3, "disagree": 0}, "on_each_pair's_order": {"agree": 3, "disagree": 0}}, "all methods": {"on_each_member's_sign": {"agree": 3, "disagree": 0}, "on_each_pair's_order": {"agree": 2, "disagree": 1}}, "r²SCAN+rVV10 against rev-vdW-DF2": {"on_each_member's_sign": {"agree": 3, "disagree": 0}, "on_each_pair's_order": {"agree": 3, "disagree": 0}, "mean_difference": 0.0267, "mean_absolute_difference_as_percent_of_the_mean_size": 7.1, "mean_absolute_difference_in_changes_between_members_as_percent_of_their_mean_size": 33.3}, "optB88-vdW against rev-vdW-DF2": {"on_each_member's_sign": {"agree": 3, "disagree": 0}, "on_each_pair's_order": {"agree": 3, "disagree": 0}, "mean_difference": 0.0233, "mean_absolute_difference_as_percent_of_the_mean_size": 5.0, "mean_absolute_difference_in_changes_between_members_as_percent_of_their_mean_size": 4.8}, "RPBE against rev-vdW-DF2": {"on_each_member's_sign": {"agree": 3, "disagree": 0}, "on_each_pair's_order": {"agree": 2, "disagree": 1}, "mean_difference": 0.0767, "mean_absolute_difference_as_percent_of_the_mean_size": 19.3, "mean_absolute_difference_in_changes_between_members_as_percent_of_their_mean_size": 109.5}}}]}